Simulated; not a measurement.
{"step": "CH3C(C)O* → CH3CC* + O*", "face": "CsCl-type RuSi(110)", "about": "Part of a network of reactions for the thermal atomic layer deposition of RuSi on itself. The slab was cut from the crystal at rev-vdW-DF2's lattice (a = 2.931 Å), and is 6.3 Å thick, with its lowest 50% of atoms held and Ru and Si outermost. In rev-vdW-DF2 it had the lowest surface energy of 8 endings of 5 low-index faces that aren't polar, each in its smallest cell, at chemical potentials midway between those of the film's equilibria with its two neighbouring solids. In rev-vdW-DF2's tests of this slab with Cl, CO and an adatom, a finer k-mesh than the energies' moved an energy of adsorption by up to 0.03 eV (1.5%), a wider cell (where the site was the same) by 0.02 eV (1.1%), and more held layers by 0.04 eV (2.2%), where the percentages are of those energies' mean size. The film is taken to be this form of the crystal, though it may grow in another, or be amorphous.", "method": "Plane-wave PAW DFT in our DFT code. rev-vdW-DF2 made the structures and vibrations, from starts that learned potentials proposed, and r²SCAN+rVV10, optB88-vdW and RPBE are single points on those structures. optB88-vdW is close kin to rev-vdW-DF2, so their agreement shows little, and RPBE has no dispersion, so it binds large fragments too weakly. A star marks what is adsorbed. Each fragment is alone in its cell on a clean face, where a film that grows is crowded and rough. Energies are electronic, with no zero-point energy unless they say so. The slab is Ru32Si32, with its lowest 32 atoms held, in a cell of 0.97 nm² by 22.5 Å, with a dipole correction. Its k-mesh is 2×2 shifted for structures and 3×3 for energies, which are extrapolated from a Gaussian smearing of 0.2 eV. Each energy had a search for lower electronic states. rev-vdW-DF2's also tested for a magnet, and the other methods have spin only where it found one. Wavenumbers are with the slab held still, so by the reduced mass the stretch of a bond to one of its atoms is too low, by up to about half where that atom is much the lighter. Reactants and products are each at their lowest found, and apart, from runs that aren't among those timed here. Atoms count as bonded within 1.22 times the sum of their covalent radii plus 0.1 Å, and hollows of different stacking aren't told apart.", "search": "The learned potential PET-MAD began 18 scans and 40 guesses with the bonds half made, and refined the lowest, which it also tried at 24 other places. Another learned potential climbed from 32 copies of the lowest tops. A second search began from a low pose of CH3C(C)O* that DFT had relaxed, and DFT also tried pulling that apart. DFT tried 2 of the lowest paths, and a lower one may exist. Moves between sites and conformers are taken to be faster than the step. One calculator jumped between all these structures, which is the likely cause of any warning on its trajectory's energy.", "known_errors": ["Against 15 barriers of small molecules on Ru, Rh, Ir and NiAl, derived from measurements (three are those of functionals that match molecular beams, one of them RPBE), the mean absolute error was 0.41 eV (46% of the mean size) in rev-vdW-DF2, 0.50 (55%) in r²SCAN+rVV10, 0.35 (39%) in optB88-vdW and 0.16 (18%) in RPBE. On average rev-vdW-DF2 put the 7 from the gas 0.56 eV (77%) too low, the 5 splittings on the surface 0.29 eV (31%) too low and the 3 recombinations 0.28 eV (22%) too high. In rev-vdW-DF2, 29 differences between them of over 0.2 eV (0.87 on average) were 58% off, and 86% had the right sign. So rev-vdW-DF2 missed our pass mark (0.2 eV and 25%, with differences under 50% off and 85% right in sign). RPBE met it. Trends between faces are barely tested. No measured case had a halogen, a precursor or a large ligand, or was on Mo or a silicide.", "A random 162 steps were searched again on PET-MAD alone, about three times as hard and from another seed. In rev-vdW-DF2 its top was over 0.1 eV lower (about 14% of a typical barrier) in 24, and that much higher in 11. Only 10 of the lower ones were converged saddles that lead to the products, and those were at most 0.5 eV lower.", "As a test of the program alone, VASP made r²SCAN+rVV10 single points on the same structures for 1099 steps of smaller fragments without spin. Its barriers differed from our DFT code's by a mean 0.004 eV (0.6% of their mean size), and by at most 0.03."], "outcome": "The top is a saddle that was converged on DFT's forces, with a negative curvature along its mode. DFT relaxations from its two sides gave the structures before and after it. Those could stop at 0.05 eV/Å, so either may be a shelf and no true minimum.", "top_above_the_reactants_eV": {"rev-vdW-DF2": 0.78, "r²SCAN+rVV10": 0.67, "optB88-vdW": 0.88, "RPBE": 0.9, "range": "0.23 eV, 28% of their mean size (0.21 eV without RPBE)"}, "reaction_energy_eV": {"rev-vdW-DF2": 0.02, "r²SCAN+rVV10": -0.2, "optB88-vdW": 0.12, "RPBE": 0.18, "range": "0.38 eV, 292% of their mean size (0.32 eV without RPBE)", "signs": "differ"}, "rates": {"about": "By transition-state theory, at kT/h over the highest in free energy of the top and the two sides, with no tunnelling, diffusion or count of equivalent paths. Where two fragments meet, a constant is per site, and is to be multiplied by both coverages. The adsorbate's atoms vibrate harmonically on a rigid slab, with imaginary modes and those under 50 cm⁻¹ raised to that, which understates the entropy of what is loosely bound.", "°C": [200, 300, 400], "forward": {"rev-vdW-DF2_zero_point_change_to_the_top_eV": -0.06, "rev-vdW-DF2_prefactor_over_the_top_at_300_°C_per_s": "1.2e+13", "log10_rate_constant_per_s": {"rev-vdW-DF2": [5.3, 6.7, 7.7], "r²SCAN+rVV10": [6.5, 7.7, 8.6], "optB88-vdW": [4.3, 5.9, 7.0], "RPBE": [4.0, 5.7, 6.8], "range": [2.5, 2.0, 1.8], "range_without_RPBE": [2.2, 1.8, 1.6]}}, "backward": {"rev-vdW-DF2_zero_point_change_to_the_top_eV": -0.01, "rev-vdW-DF2_prefactor_over_the_top_at_300_°C_per_s": "2.1e+12", "log10_rate_constant_per_s": {"rev-vdW-DF2": [4.2, 5.6, 6.6], "r²SCAN+rVV10": [3.1, 4.7, 5.9], "optB88-vdW": [4.3, 5.7, 6.7], "RPBE": [4.7, 6.0, 7.0], "range": [1.6, 1.3, 1.1], "range_without_RPBE": [1.2, 1.0, 0.8]}}}, "in_rev-vdW-DF2": {"apart": {"CH3C(C)O*": "C to 2 Ru and 1 Si; C to 1 Ru; O to 1 Si", "CH3CC*": "C to 2 Ru and 1 Si; C to 2 Ru", "O*": "O to 2 Ru and 1 Si"}, "along_the_path": {"before": {"eV_against_the_top_on_the_structures_mesh": -0.48, "parting_C2–O7_Å": 1.42, "bonded": "C to 2 Ru and 1 Si; C to 1 Ru; O to 1 Si"}, "top": {"eV_against_the_top_on_the_structures_mesh": 0.0, "parting_C2–O7_Å": 1.97, "bonded": "C to 2 Ru and 1 Si; C to 1 Ru; O to 1 Ru and 1 Si"}, "after": {"eV_against_the_top_on_the_structures_mesh": -0.88, "parting_C2–O7_Å": 4.39, "bonded": "C to 2 Ru and 1 Si; C to 2 Ru; O to 2 Ru and 1 Si"}}, "at_the_top": {"bonds_to_the_slab_Å": {"C1–Si(s)": [1.84], "C1–Ru(s)": [2.13, 2.19], "C2–Ru(s)": [2.17], "O7–Si(s)": [1.68], "O7–Ru(s)": [2.3]}, "own_bonds_Å": {"C1–C2": 1.35, "C2–C3": 1.48, "C3–H4": 1.1, "C3–H5": 1.1, "C3–H6": 1.1}, "bader_charge_e": -2.03, "bader_charges_e": {"C1": -0.93, "C2": -0.08, "C3": 0.08, "H4": 0.04, "H5": 0.04, "H6": 0.04, "O7": -1.23}, "work_function_eV": {"clean": 5.14, "with_it": 4.74}, "d_band_centre_of_the_bonded_atoms_when_clean_eV": -1.33, "largest_move_of_a_slab_atom_Å": 0.37, "wavenumbers_cm-1": "315i 132 139 204 255 319 333 379 508 607 636 922 967 1028 1342 1399 1423 1502 2933 2996 3039", "structure_Å": "C1 0.00 0.00 1.06; C2 0.73 0.90 1.76; C3 1.23 1.13 3.12; H4 1.94 1.97 3.17; H5 1.75 0.22 3.45; H6 0.39 1.33 3.81; O7 -0.03 2.68 1.39; Si(s) -1.20 0.69 -0.15; Ru(s) 1.78 0.51 -0.11; Ru(s) 0.09 -1.79 -0.08; Si(s) 0.93 2.97 0.05; Ru(s) -1.74 3.07 -0.10"}}, "run_times": ["a search for a fragment's poses with the learned potential PET-MAD (71 atoms): 274 s on 16 vCPUs (AMD EPYC).", "a search for a step's saddles with the learned potential PET-MAD, 2 runs (71 atoms): 347 to 740 s each on 16 vCPUs (AMD EPYC, Intel Xeon).", "rev-vdW-DF2 search for a saddle and its ends in our DFT code, with the learned potential PET-MAD choosing the steps, 3 runs (71 atoms): 793 to 1,136 s each on 16 vCPUs (AMD EPYC, Intel Xeon).", "rev-vdW-DF2 relaxation of a slab in our DFT code (64 atoms): 22 s on 16 vCPUs (AMD EPYC).", "rev-vdW-DF2 single point on a slab in our DFT code, with a search for lower electronic states, 3 runs (64 to 71 atoms): 13 to 163 s each on 16 vCPUs (AMD EPYC).", "r²SCAN+rVV10 single point on a slab in our DFT code, with a search for lower electronic states, 2 runs (64 to 71 atoms): 57 to 268 s each on 16 vCPUs (AMD EPYC, Intel Xeon).", "optB88-vdW single point on a slab in our DFT code, with a search for lower electronic states, 2 runs (64 to 71 atoms): 25 to 47 s each on 16 vCPUs (AMD EPYC, Intel Xeon).", "RPBE single point on a slab in our DFT code, with a search for lower electronic states, 2 runs (64 to 71 atoms): 15 to 136 s each on 16 vCPUs (AMD EPYC, Intel Xeon).", "searches for saddles and their ends with a learned potential, and not DFT (71 atoms): 11 s on one shared H100.", "rev-vdW-DF2 force constants of an adsorbate by finite differences in our DFT code, 2 runs (71 atoms): 216 to 307 s each on 16 vCPUs (AMD EPYC, Intel Xeon)."]}